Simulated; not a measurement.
{"title": "First ligand exchange, on amorphous HfO₂ with 6.7 OH per nm²: HfCl₄ binds at O–H and loses Cl as HCl", "sort": "first ligand exchange", "process": "Steps of this sort occur in a precursor's half-cycle of atomic layer deposition. These molecules and this surface are one of many combinations that were calculated for comparison, and need not be a working process.", "equation": "O–H* + HfCl₄ → O–HfCl₃* + HCl", "notation": "A star marks what is bound to the surface.", "surface": "amorphous HfO₂ with 6.7 OH per nm²", "molecules": ["HfCl₄, hafnium tetrachloride", "HCl, hydrogen chloride"], "series": [{"series": "on several surfaces: HfCl₄ binds at X–H and loses Cl as HCl", "what_changes": "the surface", "here": "amorphous HfO₂ with 6.7 OH per nm²"}, {"series": "on amorphous HfO₂ with 6.7 OH per nm²: MCl₄ binds at O–H and loses Cl as HCl", "what_changes": "the central atom M", "here": "Hf"}, {"series": "on amorphous HfO₂ with 6.7 OH per nm²: HfL₄ binds at O–H and loses L as HL", "what_changes": "the ligand L", "here": "Cl"}], "method": {"slab": "The slab was cut from a glass that the learned potential PET-MAD-S 1.6 quenched from the melt, and that r²SCAN+rVV10 relaxed to zero stress. Its lower part is held, and carries three split water molecules. That potential placed the water, and annealed the slab, and r²SCAN+rVV10 then chose among several forms. This is one patch of 1.2 nm² of one glass, whose sites differ from each other and from other patches'. For this record DFT relaxed all but the 49 held atoms of the slab's 105 (Hf₂₈H₁₄O₆₃), in a periodic cell of 11.05 by 10.82 Å at 92° (1.19 nm²) that is 27.5 Å high.", "dft": "Plane-wave PAW DFT in our DFT code, with a cutoff of 540 eV (around which the plane waves fade out), the Γ point alone, Gaussian smearing of 0.01 eV and a dipole correction. Each gas is one molecule in a box, at the same cutoff. Structures were converged on r²SCAN+rVV10's own forces, to 0.03 eV/Å unless a doubt says otherwise, by our optimiser, in which a learned potential only chooses the next point. Each energy is then a single point with a search for lower electronic states, magnetic ones included. The values in HSE06-D3(BJ), rev-vdW-DF2, RPBE and ωB97M-V are such single points on r²SCAN+rVV10's structures, and not those methods' own minima or saddles. RPBE has no dispersion term, so can put a state that dispersion binds, as it does a large adsorbed molecule, far too high.", "search": "Paths were searched with the potential PET-MAD (PET-MAD-S 1.6, learned from r²SCAN without spin), with D3(BJ) added. From 32 choices of reacting atoms it relaxed 202 poses with the bonds half made, tried to climb from 33 of them to saddles, and drove the bonds from 20 other starts, and found 12 paths, repeats included. The choices were of these sorts: at an OH bonded to one Hf, with that group's own hydrogen; at an OH bonded to two Hf, with that group's own hydrogen; at an OH bonded to one Hf, with the proton of a neighbour, an OH bonded to one Hf; at an OH bonded to one Hf, with the proton of a neighbour, an OH bonded to two Hf; at an OH bonded to two Hf, with the proton of a neighbour, an OH bonded to two Hf; at an OH bonded to two Hf, with that group's own hydrogen, from a start that also touches an OH bonded to one Hf; at an OH bonded to one Hf, with that group's own hydrogen, from a start that also touches an OH bonded to two Hf; at an OH bonded to two Hf, with that group's own hydrogen, from a start that also touches an O atom bonded to three Hf. A second learned potential made 172 further searches for saddles and relaxed 200 poses of the adsorbed gas. 5 of the lowest paths were then tried in DFT. The record gives one that runs downhill from the gas if there is one, and otherwise the lowest, preferring those without side reactions. Each saddle has a negative curvature in DFT, and was followed down on both sides. A lower path, or another reaction altogether, may exist. Any barrier between the gas and the path's start wasn't searched for in DFT.", "zero_point_terms": "They are harmonic, from the vibrations of 11 atoms at and around the reacting bonds, with all the others held. Each is for r²SCAN+rVV10's own states, and needn't suit a method whose value is between others.", "warnings": "The optimiser's points go through the program's interface for dynamics, which can warn of a trajectory's energy whenever the search jumps to an unrelated structure. A real change of electronic state at a given structure shows against its single point, and is then listed as a doubt."}, "known_errors": ["This sort of step missed our check against measurements. Against 4 measured apparent activation energies, of silanes with silica's OH and of water with Al–CH₃, with zero-point terms added, r²SCAN+rVV10 was off by 0.27 eV on average (31% of their mean size), and too low in 2. On the same structures the error was 0.26 eV (30%) in HSE06-D3(BJ), 0.28 eV (33%) in rev-vdW-DF2, 0.48 eV (56%) in RPBE. Of 5 differences over 0.3 eV between those cases, r²SCAN+rVV10 had the right sign in 3, and was off by 0.45 eV (55%) on average. One reference was measured in supercritical CO₂, and one is our slope through two measured rates. No barrier of a metal precursor, or on a nitride, was checked. As a rough test of energies, one molecule's ligand exchanges in r²SCAN+rVV10 released this share of a whole cycle's measured heat, which includes the film's condensation: 72% for Al₂O₃.", "In 97 random steps of this kind, searched with one potential, a second search with twice the tries found a path more than 0.1 eV lower, or one with no barrier, in 16, where barriers averaged 0.9 eV. Three slower ones hadn't ended, and neither search can find a mechanism that wasn't among its routes.", "On our structures, mostly of non-metals, VASP's single points repeated 133 of r²SCAN+rVV10's barriers to 0.008 eV on average (1% of their mean size), and 159 reaction energies to 0.012 eV (1%). A finer k-mesh moved such values by under 0.01 eV on average (under 1%), and by 0.17 eV at most.", "Energies are electronic ones, extrapolated to no smearing, with no zero-point, thermal or entropy terms and no spin–orbit coupling. They hold for this slab and coverage, and the slab's size wasn't varied for this case."], "reacting_bonds": {"site_and_mechanism": "at an OH bonded to one Hf, with the proton of a neighbour, an OH bonded to one Hf", "bonds_to_form": ["H104–Cl108", "Hf106–O100"], "bonds_to_break": ["O103–H104"], "pairs_that_the_search_drew_together": ["H101–O103"], "bonds_free_to_break_or_stay": ["Hf106–Cl108", "O100–H101"]}, "outcome": "One saddle was found on the path. The path's largest rise is from the path's start to the products apart.", "values": [{"quantity": "barrier", "definition": "The energy of the saddle less that of the path's start.", "eV": {"r²SCAN+rVV10": 1.14, "HSE06-D3(BJ)": 1.15, "rev-vdW-DF2": 1.03, "RPBE": 0.94, "ωB97M-V": 1.32}, "agreement": "The slab's 4 methods with dispersion span 0.29 eV, or 25% of r²SCAN+rVV10's value.", "zero_point_term_to_add_eV": {"r²SCAN+rVV10": -0.06}}, {"quantity": "saddle's energy from the gas", "definition": "The energy of the saddle less that of the reactants apart. It's negative where the saddle lies below the gas's level.", "eV": {"r²SCAN+rVV10": -1.71, "HSE06-D3(BJ)": -1.88, "rev-vdW-DF2": -1.33, "RPBE": -0.01, "ωB97M-V": -1.69}, "agreement": "The slab's 4 methods with dispersion agree on the sign, and span 0.55 eV, or 32% of r²SCAN+rVV10's value.", "zero_point_term_to_add_eV": {"r²SCAN+rVV10": -0.02}}, {"quantity": "reverse barrier", "definition": "The energy of the saddle less that of the path's end.", "eV": {"r²SCAN+rVV10": 0.16, "HSE06-D3(BJ)": 0.14, "rev-vdW-DF2": 0.2, "RPBE": 0.29, "ωB97M-V": 0.22}, "agreement": "The slab's 4 methods with dispersion span 0.08 eV, or 50% of r²SCAN+rVV10's value.", "zero_point_term_to_add_eV": {"r²SCAN+rVV10": 0.02}}, {"quantity": "largest rise", "definition": "Each method's own largest rise from one state to a later one, between the reactants and the products, among the states that it calculated. In r²SCAN+rVV10 it's from the path's start to the products apart.", "eV": {"r²SCAN+rVV10": 1.32, "HSE06-D3(BJ)": 1.35, "rev-vdW-DF2": 1.14, "RPBE": 0.94, "ωB97M-V": 1.36}, "agreement": "The slab's 4 methods with dispersion span 0.22 eV, or 17% of r²SCAN+rVV10's value.", "zero_point_term_to_add_eV": {"r²SCAN+rVV10": -0.13}}, {"quantity": "adsorption energy", "definition": "The energy of the path's start less that of the reactants apart. It's negative where the gas binds, before it reacts. Only places near the reacting sites were searched.", "eV": {"r²SCAN+rVV10": -2.85, "HSE06-D3(BJ)": -3.03, "rev-vdW-DF2": -2.37, "RPBE": -0.95, "ωB97M-V": -3.01}, "agreement": "The slab's 4 methods with dispersion agree on the sign, and span 0.66 eV, or 23% of r²SCAN+rVV10's value. RPBE, without dispersion, has the same sign as r²SCAN+rVV10.", "zero_point_term_to_add_eV": {"r²SCAN+rVV10": 0.04}}, {"quantity": "reaction energy", "definition": "The energy of the products apart less that of the reactants apart. It's negative where the step releases energy. The surface after was relaxed from this path's end, and may not be in its lowest form.", "eV": {"r²SCAN+rVV10": -1.53, "HSE06-D3(BJ)": -1.68, "rev-vdW-DF2": -1.23, "RPBE": -0.31, "ωB97M-V": -1.65}, "agreement": "The slab's 4 methods with dispersion agree on the sign, and span 0.45 eV, or 29% of r²SCAN+rVV10's value. RPBE, without dispersion, has the same sign as r²SCAN+rVV10.", "zero_point_term_to_add_eV": {"r²SCAN+rVV10": -0.09}}, {"quantity": "reaction energy before anything leaves", "definition": "The energy of the path's end less that of the reactants apart.", "eV": {"r²SCAN+rVV10": -1.87, "HSE06-D3(BJ)": -2.02, "rev-vdW-DF2": -1.53, "RPBE": -0.3, "ωB97M-V": -1.92}, "agreement": "The slab's 4 methods with dispersion agree on the sign, and span 0.49 eV, or 26% of r²SCAN+rVV10's value. RPBE, without dispersion, has the same sign as r²SCAN+rVV10.", "zero_point_term_to_add_eV": {"r²SCAN+rVV10": -0.04}}, {"quantity": "desorption energy of what leaves", "definition": "The energy of the products apart less that of the path's end. It includes the surface's relaxation afterwards, and no barrier to it was searched for.", "eV": {"r²SCAN+rVV10": 0.34, "HSE06-D3(BJ)": 0.35, "rev-vdW-DF2": 0.3, "RPBE": -0.01, "ωB97M-V": 0.27}, "agreement": "The slab's 4 methods with dispersion agree on the sign, and span 0.08 eV, or 24% of r²SCAN+rVV10's value.", "zero_point_term_to_add_eV": {"r²SCAN+rVV10": -0.05}}], "rate_constants": {"about": "log₁₀ of rates in s⁻¹ over one saddle at one site, by harmonic transition-state theory. Each takes its method's energies, and r²SCAN+rVV10's quantum vibrations of the atoms that the zero-point terms cover, with those under 50 cm⁻¹ raised to that. The spread is that of the methods with dispersion. It isn't the whole error, since tunnelling, other paths, anharmonic motion and the other atoms' entropy are left out. None is given where a barrier is too low for the theory, or from a molecule that the method binds by under 3kT. They haven't been checked against measurements, and aren't rates of growth or etching.", "tables": [{"of": "From the path's start over the saddle. The molecule can desorb instead, so this doesn't rank gases by how readily they react. The products lie above this saddle, so the whole step can be far slower.", "rates": [{"celsius": 100, "log10_per_second": {"r²SCAN+rVV10": -2.2, "HSE06-D3(BJ)": -2.3, "rev-vdW-DF2": -0.8, "RPBE": 0.5, "ωB97M-V": -4.6}, "spread_in_decades": 3.8}, {"celsius": 200, "log10_per_second": {"r²SCAN+rVV10": 0.9, "HSE06-D3(BJ)": 0.7, "rev-vdW-DF2": 1.9, "RPBE": 3.0, "ωB97M-V": -1.1}, "spread_in_decades": 3.0}, {"celsius": 300, "log10_per_second": {"r²SCAN+rVV10": 2.8, "HSE06-D3(BJ)": 2.7, "rev-vdW-DF2": 3.7, "RPBE": 4.5, "ωB97M-V": 1.2}, "spread_in_decades": 2.5}, {"celsius": 400, "log10_per_second": {"r²SCAN+rVV10": 4.2, "HSE06-D3(BJ)": 4.1, "rev-vdW-DF2": 5.0, "RPBE": 5.7, "ωB97M-V": 2.8}, "spread_in_decades": 2.2}]}, {"of": "Backwards from the path's end over the saddle. The molecule can desorb instead, so this doesn't rank gases by how readily they react.", "rates": [{"celsius": 100, "log10_per_second": {"r²SCAN+rVV10": 9.4, "HSE06-D3(BJ)": 9.5, "rev-vdW-DF2": 8.8, "RPBE": null, "ωB97M-V": 8.5}, "spread_in_decades": 1.0}, {"celsius": 200, "log10_per_second": {"r²SCAN+rVV10": 9.8, "HSE06-D3(BJ)": 9.9, "rev-vdW-DF2": 9.4, "RPBE": null, "ωB97M-V": 9.1}, "spread_in_decades": 0.8}, {"celsius": 300, "log10_per_second": {"r²SCAN+rVV10": 10.1, "HSE06-D3(BJ)": 10.2, "rev-vdW-DF2": 9.7, "RPBE": null, "ωB97M-V": 9.5}, "spread_in_decades": 0.7}, {"celsius": 400, "log10_per_second": {"r²SCAN+rVV10": 10.3, "HSE06-D3(BJ)": 10.4, "rev-vdW-DF2": 10.0, "RPBE": null, "ωB97M-V": 9.8}, "spread_in_decades": 0.6}]}]}, "notes": ["A separate search over sites and conformers found no product of this equation alone that lies more than 0.05 eV below this path's."], "states": {"about": "All of these are r²SCAN+rVV10's, unless a key names another method. An atom's number is its place in the cell, and a bonded neighbour is any atom within about 1.3 times the sum of the covalent radii, which at a saddle can be a mere contact. Energies count from the surface before the step, with any arriving gas far away. An imaginary wavenumber is from DFT's curvature along a direction that the optimiser's model gave, so its size is a lower limit. Stiff vibrations are the harmonic ones above 1300 cm⁻¹, of the atoms around the reacting bonds alone. A slab's gap and edges are those of the whole thin slab at its k-points, surface states and underside included, so they aren't the material's own. Where a molecule has no bound empty level, its LUMO is a state of its box. The dipole is the whole cell's, and is positive where its positive end is on top.", "in_order": [{"state": "the surface before the step", "is": "a minimum", "lengths_Å": {"O103–H104": 0.96, "H101–O103": 2.18, "O100–H101": 0.97}, "stiff_vibrations_per_cm": [3673, 3870], "bonded_neighbours_Å": {"O100": "H101 0.97, Hf71 2.00", "H101": "O100 0.97", "O103": "H104 0.96, Hf55 2.03", "H104": "O103 0.96"}, "bader_charges_e": {"O100": -1.28, "H101": 0.59, "O103": -1.26, "H104": 0.56}, "gap_eV": {"r²SCAN+rVV10": 4.29, "HSE06-D3(BJ)": 5.31}, "band_edges_from_the_vacuum_eV": {"r²SCAN+rVV10": {"highest_filled": -5.69, "lowest_empty": -1.4}, "HSE06-D3(BJ)": {"highest_filled": -6.39, "lowest_empty": -1.07}}, "dipole_e_Å": 0.45}, {"state": "the arriving gas", "is": "a molecule of HfCl₄", "lengths_Å": {"Hf106–Cl108": 2.3}, "bonded_neighbours_Å": {"Hf106": "Cl108 2.30, Cl107 2.30, Cl109 2.30, Cl110 2.30", "Cl108": "Hf106 2.30"}, "bader_charges_e": {"Hf106": 2.39, "Cl108": -0.6}, "homo_lumo_gap_eV": {"r²SCAN+rVV10": 5.88, "HSE06-D3(BJ)": 6.82}}, {"state": "the path's start", "is": "a minimum", "energy_eV": -2.85, "lengths_Å": {"H104–Cl108": 2.7, "Hf106–O100": 2.13, "O103–H104": 0.96, "H101–O103": 3.62, "Hf106–Cl108": 2.37, "O100–H101": 0.97}, "stiff_vibrations_per_cm": [3760, 3783], "bonded_neighbours_Å": {"O100": "H101 0.97, Hf106 2.13, Hf71 2.15", "H101": "O100 0.97", "O103": "H104 0.96, Hf106 2.15, Hf55 2.15", "H104": "O103 0.96", "Hf106": "O100 2.13, O103 2.15, Cl108 2.37, Cl109 2.42, Cl110 2.42, Cl107 2.51", "Cl108": "Hf106 2.37"}, "bader_charges_e": {"O100": -1.3, "H101": 0.6, "O103": -1.29, "H104": 0.6, "Hf106": 2.59, "Cl108": -0.66, "sum over the atoms from the gas": -0.13}, "gap_eV": {"r²SCAN+rVV10": 4.29, "HSE06-D3(BJ)": 5.37}, "dipole_e_Å": -0.47, "other_bonds_since_the_reactants": "Hf71–Cl107 and O103–Hf106 formed"}, {"state": "the saddle", "is": "a saddle", "energy_eV": -1.71, "lengths_Å": {"H104–Cl108": 1.68, "Hf106–O100": 2.08, "O103–H104": 1.09, "H101–O103": 3.7, "Hf106–Cl108": 3.38, "O100–H101": 0.97}, "angles_deg": {"O103–H104–Cl108": 163, "Hf106–Cl108–H104": 42, "Cl108–Hf106–O100": 142, "H101–O100–Hf106": 116}, "imaginary_wavenumber_per_cm": 64, "stiff_vibrations_per_cm": [1737, 3734], "bonded_neighbours_Å": {"O100": "H101 0.97, Hf106 2.08, Hf71 2.16", "H101": "O100 0.97", "O103": "H104 1.09, Hf106 1.99, Hf55 2.13", "H104": "O103 1.09, Cl108 1.68", "Hf106": "O103 1.99, O100 2.08, Cl109 2.32, Cl107 2.45, Cl110 2.45", "Cl108": "H104 1.68"}, "bader_charges_e": {"O100": -1.29, "H101": 0.61, "O103": -1.29, "H104": 0.57, "Hf106": 2.56, "Cl108": -0.69}, "gap_eV": {"r²SCAN+rVV10": 4.17, "HSE06-D3(BJ)": 5.16}, "dipole_e_Å": -0.77, "other_bonds_since_the_reactants": "Hf71–Cl107 and O103–Hf106 formed"}, {"state": "the path's end", "is": "a minimum", "energy_eV": -1.87, "lengths_Å": {"H104–Cl108": 1.32, "Hf106–O100": 2.11, "O103–H104": 1.76, "H101–O103": 3.7, "Hf106–Cl108": 4.14, "O100–H101": 0.96}, "stiff_vibrations_per_cm": [2423, 3758], "bonded_neighbours_Å": {"O100": "H101 0.96, Hf106 2.11, Hf71 2.14", "H101": "O100 0.96", "O103": "Hf106 1.89, Hf55 2.08", "H104": "Cl108 1.32", "Hf106": "O103 1.89, O100 2.11, Cl109 2.34, Cl110 2.44, Cl107 2.46", "Cl108": "H104 1.32"}, "bader_charges_e": {"O100": -1.3, "H101": 0.6, "O103": -1.26, "H104": 0.38, "Hf106": 2.53, "Cl108": -0.41}, "gap_eV": {"r²SCAN+rVV10": 4.31, "HSE06-D3(BJ)": 5.42}, "dipole_e_Å": -0.5, "other_bonds_since_the_reactants": "Hf71–Cl107 and O103–Hf106 formed"}, {"state": "the surface after the step", "is": "a minimum", "lengths_Å": {"Hf106–O100": 2.12, "H101–O103": 3.62, "O100–H101": 0.96}, "stiff_vibrations_per_cm": [3761], "bonded_neighbours_Å": {"O100": "H101 0.96, Hf106 2.12, Hf71 2.13", "H101": "O100 0.96", "O103": "Hf106 1.86, Hf55 2.04", "Hf106": "O103 1.86, O100 2.12, Cl109 2.35, Cl110 2.45, Cl107 2.47"}, "bader_charges_e": {"O100": -1.3, "H101": 0.6, "O103": -1.24, "Hf106": 2.53}, "gap_eV": {"r²SCAN+rVV10": 4.3, "HSE06-D3(BJ)": 5.4}, "band_edges_from_the_vacuum_eV": {"r²SCAN+rVV10": {"highest_filled": -6.96, "lowest_empty": -2.66}, "HSE06-D3(BJ)": {"highest_filled": -7.66, "lowest_empty": -2.26}}, "dipole_e_Å": -0.39, "other_bonds_since_the_reactants": "Hf71–Cl107 and O103–Hf106 formed"}, {"state": "the leaving gas", "is": "a molecule of HCl", "lengths_Å": {"H104–Cl108": 1.28}, "stiff_vibrations_per_cm": [2971], "bonded_neighbours_Å": {"H104": "Cl108 1.28", "Cl108": "H104 1.28"}, "bader_charges_e": {"H104": 0.29, "Cl108": -0.29}, "homo_lumo_gap_eV": {"r²SCAN+rVV10": 7.77, "HSE06-D3(BJ)": 8.29}}]}, "structures": {"about": "Positions in Å of the reacting groups and the atoms that hold them, with the vacuum along +z. The slab is periodic in its plane, so two bonded atoms may be printed a cell apart. The minima and saddles are r²SCAN+rVV10's.", "the path's start": "Hf55 4.16 4.70 16.73; Hf71 7.44 6.64 15.42; O100 6.15 7.68 16.79; H101 5.71 8.50 16.51; O103 5.01 5.56 18.51; H104 5.05 5.00 19.30; Hf106 6.24 7.29 18.88; Cl107 8.07 5.84 17.97; Cl108 6.47 6.45 21.08; Cl109 7.66 9.23 19.12; Cl110 4.21 8.61 19.11", "the saddle": "Hf55 4.14 4.65 16.75; Hf71 7.49 6.63 15.39; O100 6.69 7.70 17.08; H101 6.11 8.46 16.89; O103 4.89 5.40 18.59; H104 5.22 4.63 19.29; Hf106 6.35 6.72 18.88; Cl107 8.15 5.43 17.86; Cl108 6.17 3.64 20.26; Cl109 7.43 7.25 20.87; Cl110 4.74 8.57 19.06", "the path's end": "Hf55 4.15 4.70 16.80; Hf71 7.47 6.63 15.39; O100 6.53 7.73 16.97; H101 5.96 8.47 16.72; O103 4.91 5.45 18.58; H104 4.98 4.31 19.91; Hf106 6.19 6.82 18.84; Cl107 8.13 5.60 17.96; Cl108 5.16 3.24 20.67; Cl109 6.95 6.80 21.05; Cl110 4.76 8.79 19.07"}, "run_times": ["search for the step's paths with the learned potential PET-MAD and D3(BJ) (110 atoms): 7,293 s on 16 vCPUs (AMD EPYC).", "first guesses at the step's saddles with the learned potential PET-MAD and D3(BJ) (110 atoms): 821 s on 16 vCPUs (AMD EPYC).", "searches for saddles and their ends with a learned potential, and not DFT, 3 runs (110 atoms): 32 to 350 s each on one shared H100.", "turning groups about their bonds, with no energies: 2 s on 4 vCPUs (Intel Xeon).", "relaxations with a learned potential, and not DFT, 2 runs (108 to 110 atoms): 19 to 22 s each on one shared H100.", "checks of the proposed structures with the learned potential PET-MAD and D3(BJ), 2 runs (110 atoms): 47 to 429 s each on 8 vCPUs (AMD EPYC, Intel Xeon).", "r²SCAN+rVV10 relaxation in our DFT code, with the learned potential PET-MAD choosing the steps, 10 runs (105 to 110 atoms): 70 to 122 s each on 16 vCPUs (AMD EPYC).", "r²SCAN+rVV10 single point in our DFT code, with a search for lower electronic states, 13 runs (105 to 110 atoms): 89 to 183 s each on 16 vCPUs (AMD EPYC, Intel Xeon).", "r²SCAN+rVV10 relaxation of a molecule in our DFT code, with the learned potential PET-MAD choosing the steps, 2 runs (2 to 5 atoms): 15 to 17 s each on 8 vCPUs (AMD EPYC).", "r²SCAN+rVV10 single point of a molecule in our DFT code, with a search for lower electronic states, 2 runs (2 to 5 atoms): 31 to 34 s each on 8 vCPUs (AMD EPYC, Intel Xeon).", "r²SCAN+rVV10 search for saddles and their ends in our DFT code, with the learned potential PET-MAD choosing the steps (110 atoms): 1,167 s on 16 vCPUs (AMD EPYC).", "search for the lowest product with the learned potential PET-MAD and D3(BJ) (110 atoms): 666 s on 16 vCPUs (AMD EPYC).", "rev-vdW-DF2 single point of a molecule in our DFT code, with a search for lower electronic states, 2 runs (2 to 5 atoms): 17 to 22 s each on 8 vCPUs (AMD EPYC).", "RPBE single point of a molecule in our DFT code, with a search for lower electronic states, 2 runs (2 to 5 atoms): 8 to 9 s each on 8 vCPUs (AMD EPYC).", "HSE06-D3(BJ) single point of a molecule in our DFT code, with a search for lower electronic states, 2 runs (2 to 5 atoms): 16 to 24 s each on 8 vCPUs (AMD EPYC).", "ωB97M-V single point of a molecule in our DFT code, with a search for lower electronic states, 2 runs (2 to 5 atoms): 42 to 49 s each on 8 vCPUs (AMD EPYC).", "rev-vdW-DF2 single point in our DFT code, with a search for lower electronic states (105 atoms): 62 s on 16 vCPUs (AMD EPYC).", "RPBE single point in our DFT code, with a search for lower electronic states (105 atoms): 79 s on 16 vCPUs (Intel Xeon).", "HSE06-D3(BJ) single point in our DFT code, with a search for lower electronic states (105 atoms): 16 s on one H200.", "ωB97M-V single point in our DFT code, with a search for lower electronic states (105 atoms): 34 s on one H200.", "rev-vdW-DF2 single points on 4 structures in our DFT code, with a search for lower electronic states (110 atoms): 298 s on 16 vCPUs (AMD EPYC).", "RPBE single points on 4 structures in our DFT code, with a search for lower electronic states (110 atoms): 250 s on 16 vCPUs (AMD EPYC).", "HSE06-D3(BJ) single points on 4 structures in our DFT code, with a search for lower electronic states (110 atoms): 64 s on one H200.", "ωB97M-V single points on 4 structures in our DFT code, with a search for lower electronic states (110 atoms): 191 s on one H200.", "r²SCAN+rVV10 force constants by finite differences in our DFT code, 5 runs (105 to 110 atoms): 543 to 1,535 s each on 16 vCPUs (AMD EPYC, Intel Xeon).", "r²SCAN+rVV10 force constants by finite differences in our DFT code, 2 runs (2 to 5 atoms): 31 to 82 s each on 8 vCPUs (AMD EPYC)."]}